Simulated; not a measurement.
{"subject": "Diffusion of Si in place of Hf, with one Hf vacancy, at charge -4, along the (011) twin boundary of HfO2 (monoclinic)", "series": ["Vacancies, alone or with a guest, diffusing along the (011) twin boundary of HfO2 (monoclinic), in which the moving element or its charge changes", "Diffusion of Si in place of Hf, with one Hf vacancy, at charge -4, along grain boundaries of HfO2 (monoclinic), in which the boundary changes"], "method": "Plane-wave PAW r²SCAN, at a cutoff of 540 eV, with no spin–orbit coupling, zero-point energy, tunnelling or entropy. The periodic cell has 324 sites and one defect, 9.5 Å from its images. Its size is fixed, as are the atoms at its second boundary, 17.1 Å away on one side and 15.7 Å on the other side. The perfect crystal's cell has 240 sites, and meshes that are about as dense. A learned potential proposed the defect's forms and the hops between them, some of several atoms at once, within about 4.5 Å of the boundary. An optimiser of ours then relaxed on r²SCAN's forces the forms that might be lowest, and the forms and saddles of the lowest routes, aiming at 0.03 eV/Å, on 2 k-points and with a Gaussian smearing of 0.01 eV. Those runs had no spin. For some lesser hop it found only a path that stays under the route's top, and no saddle. Hops in which atoms pass from site to site in a ring round the cell were left out. Each relaxed hop was traced from end to end, in steps that move no atom by more than about 0.7 Å, so a short one may have no points but its ends and its top. No frequencies were calculated. Each energy is a single point on 2 k-points, with a search for lower electronic states, extrapolated from a smearing of 0.01 eV. In the hybrids that search is the program's lighter one. The other methods are such single points on r²SCAN's deciding structures, on 2 k-points, scaled to their own volume of HfO2: HSE06 (510 eV, lengths × 1), DD-PBE0 (510 eV, lengths × 1.001) and PBEsol (510 eV, lengths × 0.9974). Lengths, charges and moments are r²SCAN's. DD-PBE0 is a dielectric-dependent hybrid, whose share of exact exchange, 0.22, is one over r²SCAN's electronic permittivity of the host. The cell's charge is fixed, on a uniform background, with no correction for its images. Levels are means over the k-points, counted from the perfect crystal's valence edge. One with little share near the defect is the host's. The cell's charge bends the bands, and so shifts them by tenths of an eV or more. A route is a chain of hops that carries Si on without end, at least partly along the named direction, and its migration barrier is its highest point over that defect's lowest form. A guest and its vacancy or extra atom travel together, within about half the cell's width, so routes on which they part are left out. Of the host's atoms only Hf was sent from site to site, so forms and routes with antisites weren't sought, though any that turned up count. They could raise or lower the barrier. Each migration barrier counts from the lowest state in its own cell, so where the boundary binds the mover it can have a higher one than the crystal and still carry more.", "known_errors": "In random cases with a gap, a second search, twice as hard and on another potential, changed the easiest direction's value by 0.14 eV on average (10% of the mean value), and by over 0.1 eV in 2 of 12, and the other direction's by 0.05 eV on average (3% of the mean value), and by over 0.1 eV in 1 of 10. In tests, mostly of metals' grain boundaries, a new search in a cell of about twice the area changed the easiest direction's value by 0.15 eV on average (8% of the mean value), and by over 0.1 eV in 7 of 12, and the other direction's by 0.13 eV on average (6% of the mean value), and by over 0.1 eV in 3 of 11. One ordered boundary or interface at 0 K isn't a real one, which is more disordered and has many routes.", "lab_check": "This sort missed its lab check, of migration barriers in oxides. The mean error of r²SCAN was 2.69 eV for 6 measured activation energies, none in HfO₂ (75% of their size, with all of ours too low). Differences between movers in one oxide were off by 2.33 eV, or 166% of their measured size. A measured one can include the cost of forming the defect, which a migration barrier doesn't.", "clean_boundary": {"method": "r²SCAN", "crystal": "monoclinic", "disorientation_deg": 89.54, "energy_J_m2": 0.725, "excess_volume_A": -0.14, "roomiest_hole_radius_A": 2.13, "roomiest_hole_radius_in_the_bulk_A": 2.03, "repeat_in_coincidence_cells": 1, "found_by": "A search of 1,266 trials on interatomic potentials, ranked by the learned PET-MAD, varied the grains' slide, the boundary's number of atoms and its repeat, at the crystal's composition. r²SCAN relaxed the lowest candidates, and this is the lowest of those that ended soundly, or the simplest that ties with it. Another form lies within 3% of its energy.", "electron's_potential_in_the_upper_grain_over_the_lower_eV": -0.46, "parted_faces": "That work of separation is to the faces that its cut leaves. "}, "gap_of_the_perfect_crystal_eV": {"r²SCAN": 4.59, "HSE06": 5.68, "DD-PBE0": 6.15, "PBEsol": 4.0}, "doubts": ["Some of these results are doubtful; see the notes after them."], "in_the_perfect_crystal": [{"defect": "Si in place of Hf, with one Hf vacancy", "searched": {"PET-MAD": {"starts": 73, "forms": 87, "paths": 106}, "r²SCAN": {"forms": 32, "paths": 24}}, "forms": [{"form": "A", "Si": {"neighbours_A": {"O": [1.58, 1.58, 1.66, 1.72]}, "next_atom_beyond_those_A": 2.84, "Voronoi_volume_A3": 7.7, "from_the_nearest_Hf_site_A": 1.87, "Bader_charge_e": 3.32}, "emptiest_Hf_site_before_it_was_emptied": {"neighbours_A": {"O": [2.04, 2.05, 2.14, 2.14, 2.16, 2.24, 2.25]}, "next_atom_beyond_those_A": 3.31, "Voronoi_volume_A3": 9.2}, "nearest_atom_to_that_site_now_A": 1.95, "Si_to_that_A": 1.95, "levels": {"r²SCAN": {"highest_filled": {"eV": 0.16, "share_near_the_defect": 0.57}, "lowest_empty": {"eV": 4.64, "share_near_the_defect": 0.02}}, "HSE06": {"highest_filled": {"eV": 0.18, "share_near_the_defect": 0.56}, "lowest_empty": {"eV": 5.74, "share_near_the_defect": 0.01}}}, "over_the_lowest_form_eV": {"r²SCAN": 0.0}}, {"form": "B", "Si": {"neighbours_A": {"O": [1.64, 1.67, 1.84, 1.84, 1.9]}, "next_atom_beyond_those_A": 2.65, "Voronoi_volume_A3": 6.8, "from_the_nearest_Hf_site_A": 0.46, "Bader_charge_e": 3.28}, "emptiest_Hf_site_before_it_was_emptied": {"neighbours_A": {"O": [2.04, 2.05, 2.14, 2.14, 2.16, 2.24, 2.25]}, "next_atom_beyond_those_A": 3.31, "Voronoi_volume_A3": 9.2}, "nearest_atom_to_that_site_now_A": 2.13, "Si_to_that_A": 4.02, "levels": {"r²SCAN": {"highest_filled": {"eV": 0.61, "share_near_the_defect": 0.85}, "lowest_empty": {"eV": 4.63, "share_near_the_defect": 0.03}}}, "over_the_lowest_form_eV": {"r²SCAN": 1.43}}, {"form": "C", "Si": {"neighbours_A": {"O": [1.66, 1.7, 1.81, 1.84, 1.85]}, "next_atom_beyond_those_A": 3.01, "Voronoi_volume_A3": 7.2, "from_the_nearest_Hf_site_A": 1.29, "Bader_charge_e": 3.29}, "emptiest_Hf_site_before_it_was_emptied": {"neighbours_A": {"O": [2.04, 2.05, 2.14, 2.14, 2.16, 2.24, 2.25]}, "next_atom_beyond_those_A": 3.31, "Voronoi_volume_A3": 9.2}, "nearest_atom_to_that_site_now_A": 2.16, "Si_to_that_A": 2.52, "levels": {"r²SCAN": {"highest_filled": {"eV": 0.35, "share_near_the_defect": 0.7}, "lowest_empty": {"eV": 4.62, "share_near_the_defect": 0.02}}}, "over_the_lowest_form_eV": {"r²SCAN": 1.56}}, {"form": "D", "Si": {"neighbours_A": {"O": [1.66, 1.67, 1.82, 1.82, 1.89]}, "next_atom_beyond_those_A": 2.75, "Voronoi_volume_A3": 6.9, "from_the_nearest_Hf_site_A": 0.5, "Bader_charge_e": 3.29}, "emptiest_Hf_site_before_it_was_emptied": {"neighbours_A": {"O": [2.04, 2.05, 2.14, 2.14, 2.16, 2.24, 2.25]}, "next_atom_beyond_those_A": 3.31, "Voronoi_volume_A3": 9.2}, "nearest_atom_to_that_site_now_A": 2.07, "Si_to_that_A": 3.79, "levels": {"r²SCAN": {"highest_filled": {"eV": 0.55, "share_near_the_defect": 0.79}, "lowest_empty": {"eV": 4.64, "share_near_the_defect": 0.03}}}, "over_the_lowest_form_eV": {"r²SCAN": 2.37}}, {"form": "E", "Si": {"neighbours_A": {"O": [1.68, 1.73, 1.78, 1.81, 1.9]}, "next_atom_beyond_those_A": 2.74, "Voronoi_volume_A3": 7.1, "from_the_nearest_Hf_site_A": 0.44, "Bader_charge_e": 3.29}, "emptiest_Hf_site_before_it_was_emptied": {"neighbours_A": {"O": [2.04, 2.05, 2.14, 2.14, 2.16, 2.24, 2.25]}, "next_atom_beyond_those_A": 3.31, "Voronoi_volume_A3": 9.2}, "nearest_atom_to_that_site_now_A": 2.07, "Si_to_that_A": 3.42, "levels": {"r²SCAN": {"highest_filled": {"eV": 0.33, "share_near_the_defect": 0.83}, "lowest_empty": {"eV": 4.63, "share_near_the_defect": 0.03}}}, "over_the_lowest_form_eV": {"r²SCAN": 2.54}}], "main_hops": [{"hop": 1, "between_forms": ["C", "E"], "atoms_that_move_A": [["Si", 1.1]], "Si_at_the_top": {"neighbours_A": {"O": [1.65, 1.72, 1.75, 1.8]}, "next_atom_beyond_those_A": 2.24, "Voronoi_volume_A3": 7.7, "Bader_charge_e": 3.24}, "levels": {"r²SCAN": {"highest_filled": {"eV": 0.25, "share_near_the_defect": 0.61}, "lowest_empty": {"eV": 4.63, "share_near_the_defect": 0.03}}}, "top_over_its_two_ends_eV": {"r²SCAN": [1.11, 0.13]}, "top_over_the_lowest_form_eV": {"r²SCAN": 2.67}}, {"hop": 2, "between_forms": ["one that isn't listed", "one that isn't listed"], "atoms_that_move_A": [["Hf", 1.68], ["Si", 0.82]], "Si_at_the_top": {"neighbours_A": {"O": [1.65, 1.76, 1.79, 1.81, 1.84]}, "next_atom_beyond_those_A": 2.68, "Voronoi_volume_A3": 6.8, "Bader_charge_e": 3.29}, "levels": {"r²SCAN": {"highest_filled": {"eV": 0.12, "share_near_the_defect": 0.61}, "lowest_empty": {"eV": 4.65, "share_near_the_defect": 0.05}}, "HSE06": {"highest_filled": {"eV": 0.09, "share_near_the_defect": 0.56}, "lowest_empty": {"eV": 5.75, "share_near_the_defect": 0.05}}}, "top_over_the_lowest_form_eV": {"r²SCAN": 3.16}}, {"hop": 3, "between_forms": ["D", "B"], "atoms_that_move_A": [["Hf", 2.46]], "Hf_at_the_top": {"neighbours_A": {"O": [1.9, 2.0, 2.02]}, "next_atom_beyond_those_A": 2.41, "Voronoi_volume_A3": 11.5, "Bader_charge_e": 2.72}, "levels": {"r²SCAN": {"highest_filled": {"eV": 0.5, "share_near_the_defect": 0.78}, "lowest_empty": {"eV": 4.64, "share_near_the_defect": 0.02}}, "HSE06": {"highest_filled": {"eV": 0.5, "share_near_the_defect": 0.78}, "lowest_empty": {"eV": 5.74, "share_near_the_defect": 0.02}}}, "top_over_its_two_ends_eV": {"r²SCAN": [0.84, 1.78]}, "top_over_the_lowest_form_eV": {"r²SCAN": 3.21}}], "lowest_route_in_any_direction": {"hops_in_a_repeat": 14, "repeat_A": 5.29, "highest_hop": 3, "migration_barrier_eV": {"r²SCAN": 3.21, "HSE06": 3.36, "DD-PBE0": 3.32, "PBEsol": 3.08}}}], "at_the_boundary": [{"defect": "Si in place of Hf, with one Hf vacancy", "searched": {"PET-MAD": {"starts": 284, "forms": 385, "paths": 189}, "r²SCAN": {"forms": 42, "paths": 23, "further_tops_looked_at": 16}}, "forms": [{"form": "A", "Si": {"height_A": 0.36, "neighbours_A": {"O": [1.61, 1.64, 1.65, 1.66]}, "next_atom_beyond_those_A": 3.05, "Voronoi_volume_A3": 7.3, "from_the_nearest_Hf_site_A": 0.94, "Bader_charge_e": 3.31}, "emptiest_Hf_site_before_it_was_emptied": {"height_A": 0.29, "neighbours_A": {"O": [2.02, 2.02, 2.11, 2.13, 2.21, 2.24, 2.61]}, "next_atom_beyond_those_A": 3.3, "Voronoi_volume_A3": 9.7}, "nearest_atom_to_that_site_now_A": 2.18, "Si_to_that_A": 5.67, "host_atoms_well_off_their_sites": 1, "levels": {"r²SCAN": {"highest_filled": {"eV": 0.83, "share_near_the_defect": 0.2}, "lowest_empty": {"eV": 4.17, "share_near_the_defect": 0.0}}, "HSE06": {"highest_filled": {"eV": 0.88, "share_near_the_defect": 0.14}, "lowest_empty": {"eV": 5.25, "share_near_the_defect": 0.0}}}, "over_the_lowest_form_eV": {"r²SCAN": 0.0}}, {"form": "B", "Si": {"height_A": 0.34, "neighbours_A": {"O": [1.63, 1.66, 1.66, 1.66]}, "next_atom_beyond_those_A": 2.64, "Voronoi_volume_A3": 6.9, "from_the_nearest_Hf_site_A": 0.37, "Bader_charge_e": 3.32}, "emptiest_Hf_site_before_it_was_emptied": {"height_A": 0.29, "neighbours_A": {"O": [2.02, 2.02, 2.11, 2.13, 2.21, 2.24, 2.61]}, "next_atom_beyond_those_A": 3.3, "Voronoi_volume_A3": 9.7}, "nearest_atom_to_that_site_now_A": 2.21, "Si_to_that_A": 3.45, "host_atoms_well_off_their_sites": 1, "levels": {"r²SCAN": {"highest_filled": {"eV": 1.09, "share_near_the_defect": 0.78}, "lowest_empty": {"eV": 4.21, "share_near_the_defect": 0.0}}, "HSE06": {"highest_filled": {"eV": 1.1, "share_near_the_defect": 0.77}, "lowest_empty": {"eV": 5.29, "share_near_the_defect": 0.0}}}, "over_the_lowest_form_eV": {"r²SCAN": 0.05}}, {"form": "C", "Si": {"height_A": 0.98, "neighbours_A": {"O": [1.64, 1.65, 1.68, 1.7]}, "next_atom_beyond_those_A": 2.83, "Voronoi_volume_A3": 7.6, "from_the_nearest_Hf_site_A": 1.53, "Bader_charge_e": 3.29}, "emptiest_Hf_site_before_it_was_emptied": {"height_A": 0.36, "neighbours_A": {"O": [1.99, 2.03, 2.08, 2.17, 2.18, 2.27, 2.4]}, "next_atom_beyond_those_A": 3.3, "Voronoi_volume_A3": 9.3}, "nearest_atom_to_that_site_now_A": 2.08, "Si_to_that_A": 2.55, "levels": {"r²SCAN": {"highest_filled": {"eV": 0.94, "share_near_the_defect": 0.18}, "lowest_empty": {"eV": 4.19, "share_near_the_defect": 0.0}}}, "over_the_lowest_form_eV": {"r²SCAN": 1.6}}, {"form": "D", "Si": {"height_A": 0.33, "neighbours_A": {"O": [1.66, 1.73, 1.76, 1.77, 1.85]}, "next_atom_beyond_those_A": 2.75, "Voronoi_volume_A3": 6.8, "from_the_nearest_Hf_site_A": 0.46, "Bader_charge_e": 3.31}, "emptiest_Hf_site_before_it_was_emptied": {"height_A": 3.65, "neighbours_A": {"O": [2.05, 2.1, 2.13, 2.17, 2.19, 2.2, 2.21]}, "next_atom_beyond_those_A": 3.3, "Voronoi_volume_A3": 9.3}, "nearest_atom_to_that_site_now_A": 2.19, "Si_to_that_A": 5.05, "host_atoms_well_off_their_sites": 3, "levels": {"r²SCAN": {"highest_filled": {"eV": 0.87, "share_near_the_defect": 0.8}, "lowest_empty": {"eV": 4.2, "share_near_the_defect": 0.0}}}, "over_the_lowest_form_eV": {"r²SCAN": 2.0}}, {"form": "E", "Si": {"height_A": 0.35, "neighbours_A": {"O": [1.66, 1.71, 1.76, 1.8, 1.82]}, "next_atom_beyond_those_A": 3.03, "Voronoi_volume_A3": 7.0, "from_the_nearest_Hf_site_A": 0.48, "Bader_charge_e": 3.31}, "emptiest_Hf_site_before_it_was_emptied": {"height_A": 0.36, "neighbours_A": {"O": [1.99, 2.03, 2.08, 2.17, 2.18, 2.27, 2.4]}, "next_atom_beyond_those_A": 3.3, "Voronoi_volume_A3": 9.3}, "nearest_atom_to_that_site_now_A": 2.06, "Si_to_that_A": 3.68, "levels": {"r²SCAN": {"highest_filled": {"eV": 1.09, "share_near_the_defect": 0.63}, "lowest_empty": {"eV": 4.21, "share_near_the_defect": 0.0}}}, "over_the_lowest_form_eV": {"r²SCAN": 2.06}}], "main_hops": [{"hop": 1, "between_forms": ["C", "E"], "atoms_that_move_A": [["Si", 1.53]], "Si_at_the_top": {"height_A": 0.58, "neighbours_A": {"O": [1.64, 1.64, 1.68]}, "next_atom_beyond_those_A": 2.16, "Voronoi_volume_A3": 7.8, "Bader_charge_e": 3.22}, "levels": {"r²SCAN": {"highest_filled": {"eV": 0.94, "share_near_the_defect": 0.45}, "lowest_empty": {"eV": 4.17, "share_near_the_defect": 0.0}}}, "top_over_its_two_ends_eV": {"r²SCAN": [1.46, 0.99]}, "top_over_the_lowest_form_eV": {"r²SCAN": 3.06}}, {"hop": 2, "between_forms": ["E", "D"], "atoms_that_move_A": [["Hf", 3.03], ["O", 1.08], ["O", 0.99]], "Hf_at_the_top": {"height_A": 2.16, "neighbours_A": {"O": [1.88, 1.95, 2.0, 2.21]}, "next_atom_beyond_those_A": 2.72, "Voronoi_volume_A3": 11.4, "Bader_charge_e": 2.64}, "levels": {"r²SCAN": {"highest_filled": {"eV": 0.9, "share_near_the_defect": 0.52}, "lowest_empty": {"eV": 4.2, "share_near_the_defect": 0.0}}, "HSE06": {"highest_filled": {"eV": 0.94, "share_near_the_defect": 0.51}, "lowest_empty": {"eV": 5.27, "share_near_the_defect": 0.0}}}, "top_over_its_two_ends_eV": {"r²SCAN": [2.25, 2.31]}, "top_over_the_lowest_form_eV": {"r²SCAN": 4.31}}], "lowest_route_along_[100]": {"hops_in_a_repeat": 23, "repeat_A": {"[100]": 0.87, "normal to [100]": 7.36}, "highest_hop": 2, "migration_barrier_eV": {"r²SCAN": 4.31, "HSE06": 4.44, "DD-PBE0": 4.4, "PBEsol": 3.96}}, "lowest_route_along_the_normal_to_[100]": {"hops_in_a_repeat": 23, "repeat_A": {"[100]": 0.87, "normal to [100]": 7.36}, "highest_hop": 2, "migration_barrier_eV": {"r²SCAN": 4.31, "HSE06": 4.44, "DD-PBE0": 4.4, "PBEsol": 3.96}}}], "result": {"in the perfect crystal": {"migration_barrier_eV": {"r²SCAN": 3.21, "HSE06": 3.36, "DD-PBE0": 3.32, "PBEsol": 3.08}}, "along [100]": {"migration_barrier_eV": {"r²SCAN": 4.31, "HSE06": 4.44, "DD-PBE0": 4.4, "PBEsol": 3.96}}, "along the normal to [100]": {"migration_barrier_eV": {"r²SCAN": 4.31, "HSE06": 4.44, "DD-PBE0": 4.4, "PBEsol": 3.96}}, "easiest_direction_less_the_perfect_crystal_eV": {"r²SCAN": 1.11, "HSE06": 1.08, "DD-PBE0": 1.08, "PBEsol": 0.88}, "agreement": "The methods agree on the sign. In r²SCAN, HSE06, DD-PBE0 and PBEsol the migration barrier is higher along the boundary. They span 0.23 eV, or 21% of the largest. A charged cell gives no segregation energy, so this doesn't say whether the boundary carries more or less than the crystal. A barrier can be higher only because the defect is bound.", "log10_rates": {"about": "The common logarithm of (kT/h) exp(−E/kT), per second, with that migration barrier as E. The prefactor is assumed, and entropies and correlation are left out, so it may be off by a few powers of ten. It's for a defect that is already there.", "at_400_C": {"easiest direction": {"r²SCAN": -19.1, "HSE06": -20.1, "DD-PBE0": -19.8, "PBEsol": -16.5, "spread": 3.6}, "perfect crystal": {"r²SCAN": -10.9, "HSE06": -12.0, "DD-PBE0": -11.7, "PBEsol": -9.9, "spread": 2.1}}, "at_1000_C": {"easiest direction": {"r²SCAN": -3.6, "HSE06": -4.2, "DD-PBE0": -4.0, "PBEsol": -2.3, "spread": 1.9}, "perfect crystal": {"r²SCAN": 0.7, "HSE06": 0.1, "DD-PBE0": 0.3, "PBEsol": 1.2, "spread": 1.1}}}}, "structures": {"of": "Si in place of Hf, with one Hf vacancy, at the boundary, relaxed in r²SCAN", "cell_A": [[9.3556, -7.3571, 0.0], [5.9847, 7.3571, 0.0], [-0.0218, 0.1695, 32.8333]], "boundary_at_z_A": 16.42, "symbols": "O O O O O O O O O O O O O O O O O O O O O O O O O O O Hf Hf Hf Hf Hf Hf Hf Hf Hf Hf Hf Hf O O O O O O O O O O O O O O O O O O O O O O O O O O O O O O O O O O O O O O O O O O O O O O O O O O O O O O O O O O O O O O O O O O O O O O O O O O O O O O O O O O O O O O O O O O O O O O O O O O O O O O O O O O O O O O O O O O O O O O O O O O O O O O O O O O O O O O O O O O O O O O O O O O O O O O O O O O O O O O O O O O O O O O O O O O O O O O O O O O O O O O O O O O O O O Hf Hf Hf Hf Hf Hf Hf Hf Hf Hf Hf Hf Hf Hf Hf Hf Hf Hf Hf Hf Hf Hf Hf Hf Hf Hf Hf Hf Hf Hf Hf Hf Hf Hf Hf Hf Hf Hf Hf Hf Hf Hf Hf Hf Hf Hf Hf Hf Hf Hf Hf Hf Hf Hf Hf Hf Hf Hf Hf Hf Hf Hf Hf Hf Hf Hf Hf Hf Hf Hf Hf Hf Hf Hf Hf Hf Hf Hf Hf Hf Hf Hf Hf Hf Hf Hf Hf Hf Hf Hf Hf Hf Hf Hf Si", "lowest_form_A": [[0.29, 0.62, 0.23], [1.7, 5.39, 1.12], [0.68, 0.89, 30.3], [4.06, 4.68, 30.62], [3.3, 1.21, 30.68], [1.67, 5.6, 31.04], [1.12, 3.09, 32.28], [4.02, 6.58, 32.41], [3.61, 2.86, 32.51], [5.4, 0.62, 0.23], [6.82, 5.39, 1.12], [5.79, 0.89, 30.3], [9.18, 4.68, 30.62], [8.42, 1.21, 30.68], [6.78, 5.6, 31.04], [6.23, 3.09, 32.28], [9.13, 6.58, 32.41], [8.73, 2.86, 32.51], [10.51, 0.62, 0.23], [11.93, 5.39, 1.12], [10.91, 0.89, 30.3], [14.29, 4.68, 30.62], [13.53, 1.21, 30.68], [11.9, 5.6, 31.04], [11.35, 3.09, 32.28], [14.25, 6.58, 32.41], [13.84, 2.86, 32.51], [5.15, 6.66, 30.52], [4.84, 2.72, 30.76], [2.14, 1.22, 32.44], [2.81, 4.78, 32.51], [10.27, 6.66, 30.52], [9.95, 2.72, 30.76], [7.25, 1.22, 32.44], [7.92, 4.78, 32.51], [15.38, 6.66, 30.52], [15.07, 2.72, 30.76], [12.37, 1.22, 32.44], [13.04, 4.78, 32.51], [3.03, 0.94, 1.43], [4.08, 4.46, 1.45], [1.39, 2.93, 2.31], [0.2, 0.62, 2.69], [3.57, 6.5, 3.2], [3.67, 2.71, 3.36], [0.76, 5.45, 3.47], [0.99, 1.95, 4.89], [3.17, 4.63, 4.98], [3.24, 0.81, 5.15], [1.4, 6.72, 5.96], [5.46, 4.36, 6.01], [2.74, 2.88, 6.91], [3.68, 6.39, 7.02], [5.02, 1.83, 7.22], [0.95, 5.56, 8.48], [2.32, 0.97, 8.65], [3.24, 4.51, 8.81], [0.52, 3.04, 9.68], [4.58, 0.66, 9.75], [2.77, 6.57, 10.53], [2.8, 2.72, 10.71], [5.07, 5.52, 10.82], [5.18, 1.89, 12.29], [2.37, 4.68, 12.28], [2.4, 0.85, 12.48], [5.69, 6.71, 13.37], [4.61, 4.4, 13.42], [1.75, 2.88, 14.03], [2.85, 6.38, 14.19], [4.13, 2.04, 14.71], [5.44, 6.15, 16.05], [2.96, 4.2, 16.1], [1.58, 0.79, 16.11], [5.48, 3.75, 16.07], [4.13, 2.0, 17.4], [2.8, 6.33, 17.96], [1.72, 2.85, 18.15], [5.55, 6.69, 18.7], [4.62, 4.31, 18.82], [2.35, 0.81, 19.66], [2.35, 4.65, 19.9], [5.06, 1.6, 19.85], [5.09, 5.64, 21.32], [2.79, 2.7, 21.44], [2.74, 6.59, 21.66], [0.46, 3.07, 22.37], [4.66, 0.71, 22.58], [3.21, 4.55, 23.33], [2.33, 1.05, 23.51], [0.86, 5.47, 23.68], [5.1, 2.1, 24.94], [3.66, 6.46, 25.13], [2.74, 2.98, 25.32], [1.31, 6.83, 26.0], [5.57, 4.46, 26.36], [3.22, 0.95, 26.98], [3.19, 4.83, 27.17], [0.83, 1.78, 27.35], [0.87, 5.99, 28.67], [3.69, 2.87, 28.76], [3.62, 6.73, 28.98], [1.31, 3.27, 29.55], [8.14, 0.94, 1.43], [9.2, 4.46, 1.45], [6.5, 2.93, 2.31], [5.31, 0.62, 2.69], [8.69, 6.5, 3.2], [8.79, 2.7, 3.36], [5.87, 5.46, 3.46], [6.1, 1.94, 4.91], [8.29, 4.62, 4.98], [8.35, 0.81, 5.15], [6.51, 6.72, 5.96], [10.58, 4.36, 6.02], [7.85, 2.87, 6.9], [8.79, 6.39, 7.02], [10.13, 1.83, 7.2], [6.07, 5.52, 8.48], [7.42, 0.97, 8.68], [8.35, 4.5, 8.79], [5.62, 3.02, 9.74], [9.72, 0.67, 9.7], [7.85, 6.56, 10.54], [7.94, 2.73, 10.72], [10.09, 5.42, 10.77], [10.32, 1.81, 12.23], [7.42, 4.65, 12.33], [7.52, 0.88, 12.5], [10.82, 6.76, 13.01], [9.74, 4.4, 13.38], [7.07, 2.9, 14.19], [8.04, 6.41, 14.29], [9.39, 1.9, 14.66], [10.76, 6.88, 15.45], [7.68, 4.67, 16.07], [6.71, 1.17, 16.11], [10.14, 4.61, 16.18], [9.37, 1.91, 17.52], [7.83, 6.34, 17.9], [7.04, 2.91, 18.0], [10.35, 6.71, 18.18], [9.8, 4.32, 18.96], [7.47, 0.87, 19.62], [7.43, 4.68, 19.86], [10.24, 1.66, 19.93], [10.24, 5.74, 21.25], [7.9, 2.71, 21.44], [7.85, 6.58, 21.64], [5.54, 3.06, 22.26], [9.77, 0.7, 22.58], [8.34, 4.55, 23.32], [7.42, 1.06, 23.49], [5.97, 5.42, 23.69], [10.21, 2.09, 24.94], [8.78, 6.47, 25.12], [7.86, 2.98, 25.31], [6.42, 6.83, 25.99], [10.68, 4.46, 26.34], [8.33, 0.95, 26.98], [8.31, 4.83, 27.17], [5.95, 1.78, 27.34], [5.99, 6.0, 28.67], [8.8, 2.87, 28.76], [8.74, 6.73, 28.98], [6.42, 3.27, 29.54], [13.26, 0.94, 1.43], [14.31, 4.46, 1.45], [11.62, 2.93, 2.31], [10.42, 0.62, 2.69], [13.8, 6.5, 3.2], [13.9, 2.71, 3.35], [10.98, 5.45, 3.46], [11.22, 1.95, 4.9], [13.4, 4.63, 4.98], [13.46, 0.81, 5.14], [11.63, 6.72, 5.95], [15.69, 4.36, 6.02], [12.97, 2.88, 6.9], [13.9, 6.4, 7.03], [15.25, 1.83, 7.19], [11.19, 5.57, 8.47], [12.54, 0.97, 8.65], [13.47, 4.51, 8.82], [10.75, 3.02, 9.68], [14.85, 0.66, 9.66], [12.95, 6.56, 10.58], [13.04, 2.7, 10.68], [15.27, 5.53, 10.86], [15.37, 1.81, 12.15], [12.52, 4.6, 12.3], [12.6, 0.83, 12.48], [15.82, 6.69, 13.44], [14.76, 4.34, 13.38], [12.14, 2.88, 14.26], [13.0, 6.42, 14.22], [14.44, 1.78, 14.55], [16.57, 6.1, 16.04], [12.66, 4.58, 16.1], [12.06, 0.95, 16.09], [15.36, 3.92, 16.06], [14.4, 1.79, 17.6], [12.81, 6.4, 18.0], [12.1, 2.83, 17.95], [15.74, 6.65, 18.59], [14.74, 4.32, 18.76], [12.56, 0.81, 19.67], [12.52, 4.6, 19.86], [15.32, 1.72, 20.01], [15.28, 5.63, 21.27], [13.02, 2.69, 21.47], [12.95, 6.6, 21.59], [10.65, 3.08, 22.29], [14.89, 0.69, 22.62], [13.44, 4.56, 23.32], [12.54, 1.05, 23.52], [11.08, 5.45, 23.67], [15.32, 2.08, 24.96], [13.89, 6.47, 25.11], [12.97, 2.98, 25.31], [11.53, 6.83, 25.98], [15.79, 4.46, 26.34], [13.44, 0.95, 26.99], [13.42, 4.84, 27.17], [11.06, 1.79, 27.35], [11.1, 6.0, 28.67], [13.92, 2.87, 28.76], [13.85, 6.73, 28.97], [11.53, 3.27, 29.54], [4.77, 2.35, 1.48], [5.2, 6.48, 1.67], [2.54, 4.57, 2.98], [2.07, 1.17, 3.36], [4.77, 6.12, 5.08], [4.32, 2.77, 5.44], [1.67, 0.94, 6.67], [2.11, 4.92, 6.96], [3.88, 2.46, 8.84], [4.33, 6.45, 9.08], [1.67, 4.63, 10.33], [1.22, 1.25, 10.67], [3.95, 6.17, 12.43], [3.4, 2.84, 12.8], [0.91, 0.97, 14.1], [1.07, 4.82, 14.42], [3.46, 6.36, 16.07], [1.04, 4.78, 17.62], [0.84, 0.93, 18.05], [3.36, 2.78, 19.33], [3.89, 6.14, 19.72], [1.21, 1.25, 21.48], [1.65, 4.64, 21.81], [4.32, 6.5, 23.07], [3.88, 2.52, 23.32], [2.09, 5.01, 25.18], [1.66, 1.03, 25.5], [4.33, 2.91, 26.73], [4.76, 6.29, 27.05], [2.14, 1.43, 28.85], [2.52, 4.84, 29.16], [9.88, 2.35, 1.48], [10.31, 6.48, 1.67], [7.65, 4.57, 2.98], [7.18, 1.17, 3.37], [9.89, 6.13, 5.08], [9.43, 2.77, 5.44], [6.78, 0.93, 6.69], [7.23, 4.92, 6.95], [8.99, 2.46, 8.82], [9.44, 6.45, 9.08], [6.82, 4.61, 10.33], [6.31, 1.25, 10.76], [9.04, 6.17, 12.41], [8.59, 2.81, 12.79], [5.88, 0.82, 14.12], [6.34, 4.94, 14.37], [8.1, 2.63, 16.07], [8.95, 6.39, 16.15], [6.25, 4.93, 17.72], [5.92, 0.86, 17.99], [8.58, 2.77, 19.37], [8.97, 6.13, 19.66], [6.3, 1.26, 21.41], [6.78, 4.63, 21.82], [9.44, 6.52, 23.04], [8.99, 2.52, 23.33], [7.22, 5.01, 25.19], [6.77, 1.03, 25.48], [9.44, 2.91, 26.73], [9.88, 6.29, 27.05], [7.24, 1.43, 28.84], [7.63, 4.84, 29.16], [15.0, 2.35, 1.48], [15.42, 6.48, 1.67], [12.76, 4.57, 2.98], [12.29, 1.17, 3.36], [15.0, 6.13, 5.08], [14.54, 2.77, 5.43], [11.89, 0.94, 6.67], [12.34, 4.93, 6.96], [14.11, 2.47, 8.81], [14.54, 6.45, 9.13], [11.9, 4.62, 10.34], [11.46, 1.24, 10.65], [14.06, 6.18, 12.53], [13.65, 2.75, 12.76], [11.04, 0.91, 14.04], [11.46, 5.03, 14.43], [13.52, 2.78, 16.05], [11.46, 4.84, 17.75], [11.02, 0.86, 18.08], [13.65, 2.72, 19.39], [14.07, 6.16, 19.6], [11.44, 1.25, 21.49], [11.89, 4.64, 21.8], [14.53, 6.5, 23.02], [14.11, 2.52, 23.35], [12.32, 5.02, 25.18], [11.88, 1.03, 25.5], [14.56, 2.91, 26.74], [14.99, 6.3, 27.05], [12.36, 1.43, 28.85], [12.75, 4.84, 29.16], [4.07, 2.96, 16.06]], "top_of_the_easiest_route_A": [[0.29, 0.62, 0.23], [1.7, 5.39, 1.12], [0.68, 0.89, 30.3], [4.06, 4.68, 30.62], [3.3, 1.21, 30.68], [1.67, 5.6, 31.04], [1.12, 3.09, 32.28], [4.02, 6.58, 32.41], [3.61, 2.86, 32.51], [5.4, 0.62, 0.23], [6.82, 5.39, 1.12], [5.79, 0.89, 30.3], [9.18, 4.68, 30.62], [8.42, 1.21, 30.68], [6.78, 5.6, 31.04], [6.23, 3.09, 32.28], [9.13, 6.58, 32.41], [8.73, 2.86, 32.51], [10.51, 0.62, 0.23], [11.93, 5.39, 1.12], [10.91, 0.89, 30.3], [14.29, 4.68, 30.62], [13.53, 1.21, 30.68], [11.9, 5.6, 31.04], [11.35, 3.09, 32.28], [14.25, 6.58, 32.41], [13.84, 2.86, 32.51], [5.15, 6.66, 30.52], [4.84, 2.72, 30.76], [2.14, 1.22, 32.44], [2.81, 4.78, 32.51], [10.27, 6.66, 30.52], [9.95, 2.72, 30.76], [7.25, 1.22, 32.44], [7.92, 4.78, 32.51], [15.38, 6.66, 30.52], [15.07, 2.72, 30.76], [12.37, 1.22, 32.44], [13.04, 4.78, 32.51], [3.02, 0.94, 1.43], [4.08, 4.46, 1.45], [1.38, 2.93, 2.31], [0.18, 0.62, 2.69], [3.56, 6.5, 3.2], [3.66, 2.7, 3.36], [0.74, 5.46, 3.47], [0.96, 1.95, 4.9], [3.15, 4.62, 4.99], [3.21, 0.81, 5.15], [1.37, 6.72, 5.96], [5.43, 4.36, 6.02], [2.71, 2.88, 6.91], [3.65, 6.39, 7.02], [4.99, 1.83, 7.22], [0.93, 5.56, 8.49], [2.28, 0.96, 8.67], [3.21, 4.51, 8.82], [0.48, 3.03, 9.71], [4.55, 0.67, 9.74], [2.71, 6.56, 10.55], [2.76, 2.75, 10.72], [4.99, 5.53, 10.86], [5.18, 1.92, 12.22], [2.28, 4.68, 12.36], [2.42, 0.87, 12.48], [5.63, 6.71, 13.38], [4.51, 4.36, 13.41], [1.94, 2.99, 14.36], [2.97, 6.44, 14.39], [4.14, 1.79, 14.53], [5.06, 6.24, 16.11], [2.64, 4.85, 16.09], [1.91, 0.89, 16.16], [5.15, 3.79, 16.07], [4.25, 1.77, 17.57], [2.9, 6.37, 17.82], [2.0, 2.89, 17.89], [5.61, 6.64, 18.71], [4.62, 4.27, 18.84], [2.42, 0.78, 19.64], [2.34, 4.66, 19.84], [5.16, 1.61, 19.91], [5.11, 5.61, 21.3], [2.85, 2.7, 21.43], [2.78, 6.58, 21.63], [0.5, 3.06, 22.34], [4.7, 0.68, 22.59], [3.25, 4.53, 23.32], [2.37, 1.04, 23.5], [0.9, 5.44, 23.66], [5.13, 2.09, 24.94], [3.69, 6.45, 25.11], [2.77, 2.97, 25.31], [1.33, 6.82, 25.98], [5.59, 4.45, 26.35], [3.23, 0.94, 26.98], [3.21, 4.83, 27.17], [0.85, 1.78, 27.34], [0.89, 5.99, 28.66], [3.7, 2.86, 28.76], [3.63, 6.73, 28.97], [1.31, 3.27, 29.54], [8.13, 0.94, 1.43], [9.19, 4.46, 1.45], [6.49, 2.93, 2.31], [5.3, 0.62, 2.69], [8.68, 6.5, 3.2], [8.77, 2.71, 3.36], [5.86, 5.45, 3.47], [6.08, 1.94, 4.9], [8.26, 4.63, 4.99], [8.32, 0.81, 5.15], [6.49, 6.72, 5.96], [10.55, 4.37, 6.03], [7.83, 2.88, 6.91], [8.76, 6.39, 7.03], [10.1, 1.83, 7.21], [6.02, 5.56, 8.49], [7.37, 0.97, 8.68], [8.29, 4.52, 8.81], [5.57, 3.04, 9.7], [9.68, 0.67, 9.72], [7.79, 6.58, 10.58], [7.86, 2.75, 10.7], [10.07, 5.46, 10.83], [10.2, 1.91, 12.2], [7.31, 4.65, 12.36], [7.46, 0.87, 12.46], [10.76, 6.75, 13.1], [9.58, 4.44, 13.4], [6.92, 2.87, 14.24], [7.95, 6.44, 14.3], [9.24, 1.94, 14.56], [10.86, 6.73, 15.6], [7.52, 4.69, 16.0], [7.02, 0.95, 16.16], [10.05, 4.45, 16.17], [9.41, 1.92, 17.5], [7.88, 6.27, 17.85], [7.03, 2.9, 17.94], [10.6, 6.58, 18.39], [9.82, 4.26, 18.92], [7.48, 0.76, 19.55], [7.5, 4.61, 19.88], [10.21, 1.58, 19.94], [10.27, 5.7, 21.25], [7.94, 2.64, 21.42], [7.89, 6.56, 21.62], [5.6, 3.04, 22.3], [9.83, 0.68, 22.61], [8.37, 4.53, 23.3], [7.47, 1.04, 23.5], [6.01, 5.43, 23.67], [10.25, 2.1, 24.94], [8.8, 6.45, 25.1], [7.88, 2.97, 25.3], [6.45, 6.82, 25.98], [10.7, 4.45, 26.33], [8.35, 0.94, 26.98], [8.33, 4.83, 27.17], [5.96, 1.77, 27.34], [6.0, 6.0, 28.67], [8.81, 2.86, 28.76], [8.74, 6.73, 28.97], [6.42, 3.27, 29.54], [13.25, 0.94, 1.43], [14.3, 4.46, 1.46], [11.61, 2.93, 2.31], [10.41, 0.62, 2.69], [13.79, 6.5, 3.2], [13.88, 2.71, 3.36], [10.97, 5.46, 3.47], [11.19, 1.95, 4.9], [13.37, 4.63, 4.99], [13.44, 0.81, 5.15], [11.6, 6.73, 5.97], [15.66, 4.36, 6.03], [12.93, 2.89, 6.92], [13.88, 6.41, 7.02], [15.2, 1.82, 7.22], [11.15, 5.55, 8.51], [12.5, 0.94, 8.65], [13.44, 4.54, 8.81], [10.65, 3.07, 9.73], [14.76, 0.68, 9.78], [12.94, 6.56, 10.56], [12.92, 2.74, 10.59], [15.19, 5.45, 10.8], [15.47, 1.91, 12.39], [12.49, 4.73, 12.44], [12.49, 0.79, 12.53], [16.01, 6.73, 13.0], [14.83, 4.57, 13.57], [11.74, 2.85, 14.22], [13.11, 6.52, 14.25], [14.64, 1.66, 15.01], [15.88, 6.84, 15.43], [12.83, 4.5, 15.74], [12.07, 0.68, 16.13], [15.41, 4.58, 16.19], [14.54, 1.85, 17.66], [13.02, 6.22, 17.77], [12.03, 2.83, 18.05], [15.73, 6.67, 18.39], [14.97, 4.3, 18.94], [12.61, 0.79, 19.65], [12.6, 4.68, 19.82], [15.44, 1.71, 19.99], [15.38, 5.7, 21.26], [13.05, 2.7, 21.43], [13.02, 6.58, 21.61], [10.69, 3.07, 22.26], [14.93, 0.68, 22.58], [13.48, 4.55, 23.3], [12.58, 1.04, 23.5], [11.12, 5.42, 23.65], [15.35, 2.08, 24.94], [13.91, 6.45, 25.11], [13.0, 2.98, 25.29], [11.55, 6.82, 25.96], [15.81, 4.45, 26.33], [13.46, 0.94, 26.98], [13.44, 4.83, 27.17], [11.08, 1.78, 27.34], [11.11, 6.0, 28.66], [13.92, 2.86, 28.76], [13.86, 6.73, 28.97], [11.54, 3.27, 29.54], [4.76, 2.35, 1.49], [5.19, 6.48, 1.67], [2.52, 4.57, 2.98], [2.05, 1.18, 3.37], [4.74, 6.12, 5.09], [4.29, 2.77, 5.44], [1.62, 0.94, 6.69], [2.08, 4.92, 6.96], [3.82, 2.46, 8.82], [4.27, 6.47, 9.1], [1.64, 4.64, 10.34], [1.1, 1.31, 10.76], [3.86, 6.23, 12.44], [3.39, 2.78, 12.75], [0.85, 0.96, 14.06], [1.27, 5.09, 14.35], [3.36, 2.82, 16.05], [1.26, 4.86, 17.8], [0.83, 0.91, 18.06], [3.48, 2.67, 19.37], [3.93, 6.14, 19.7], [1.27, 1.23, 21.49], [1.7, 4.63, 21.81], [4.36, 6.5, 23.06], [3.92, 2.51, 23.34], [2.12, 5.0, 25.18], [1.68, 1.02, 25.49], [4.35, 2.9, 26.74], [4.78, 6.29, 27.05], [2.14, 1.42, 28.85], [2.52, 4.84, 29.16], [9.88, 2.35, 1.49], [10.3, 6.48, 1.68], [7.64, 4.57, 2.98], [7.17, 1.18, 3.37], [9.86, 6.13, 5.09], [9.41, 2.77, 5.45], [6.75, 0.95, 6.68], [7.19, 4.92, 6.97], [8.97, 2.46, 8.84], [9.4, 6.44, 9.1], [6.73, 4.63, 10.33], [6.29, 1.25, 10.66], [8.94, 6.18, 12.38], [8.49, 2.8, 12.76], [5.87, 0.88, 14.05], [6.16, 4.9, 14.36], [8.19, 2.71, 16.06], [8.91, 6.36, 16.08], [6.1, 4.89, 17.61], [5.96, 0.8, 18.0], [8.59, 2.72, 19.34], [9.01, 6.07, 19.65], [6.36, 1.22, 21.46], [6.81, 4.61, 21.81], [9.48, 6.49, 23.03], [9.04, 2.5, 23.33], [7.24, 5.0, 25.18], [6.8, 1.02, 25.49], [9.46, 2.9, 26.73], [9.9, 6.29, 27.05], [7.25, 1.42, 28.85], [7.64, 4.84, 29.16], [14.98, 2.35, 1.49], [15.42, 6.48, 1.67], [12.75, 4.57, 2.99], [12.28, 1.18, 3.37], [14.97, 6.13, 5.09], [14.52, 2.77, 5.46], [11.87, 0.94, 6.68], [12.3, 4.93, 6.98], [14.03, 2.49, 8.88], [14.52, 6.46, 9.08], [11.91, 4.59, 10.41], [11.44, 1.29, 10.75], [14.12, 6.2, 12.39], [13.67, 3.09, 14.26], [10.96, 0.91, 14.07], [11.31, 5.03, 14.26], [14.06, 6.22, 15.99], [11.43, 4.71, 17.65], [11.14, 0.94, 18.01], [13.76, 2.7, 19.24], [14.15, 6.1, 19.65], [11.48, 1.25, 21.45], [11.94, 4.62, 21.77], [14.59, 6.5, 23.04], [14.14, 2.52, 23.31], [12.35, 5.0, 25.17], [11.91, 1.02, 25.48], [14.57, 2.9, 26.73], [15.01, 6.29, 27.05], [12.37, 1.43, 28.85], [12.75, 4.84, 29.16], [3.42, 6.48, 16.08]]}, "notes_on_the_results": {"doubts": ["For Si in place of Hf, with one Hf vacancy, at the boundary: the two grains differ in potential, which draws its charge to one side, and which a real boundary's space charge would partly screen."]}, "run_times": ["search for forms and paths on the learned potential PET-MAD, 3 runs (239 to 323 atoms): 47 to 28,322 s each on 16 vCPUs (AMD EPYC, AMD EPYC 9755).", "r²SCAN relaxations of forms, paths and saddles in the DFT code, 88 runs (239 to 323 atoms): 10 to 444 s each on one H100.", "search for forms and paths on the learned potential PET-MAD, 22 runs (239 to 323 atoms): 3 to 18,207 s each on 8 vCPUs (AMD EPYC, AMD EPYC 9755, Intel Xeon).", "r²SCAN single point, with a search for lower electronic states, in the DFT code, 16 runs (239 to 323 atoms): 27 to 57 s each on one H100.", "HSE06 stresses of the perfect crystal, for its lattice, in the DFT code (12 atoms): 42 s on 16 vCPUs (AMD EPYC).", "HSE06 single point, with a search for lower electronic states, in the DFT code, 6 runs (239 to 323 atoms): 85 to 162 s each on one H100.", "r²SCAN electronic permittivity of the perfect crystal (12 atoms): 29 s on 16 vCPUs (AMD EPYC).", "DD-PBE0 stresses of the perfect crystal, for its lattice, in the DFT code (12 atoms): 34 s on 16 vCPUs (AMD EPYC).", "DD-PBE0 single point, with a search for lower electronic states, in the DFT code, 6 runs (239 to 323 atoms): 97 to 196 s each on one H100.", "PBEsol stresses of the perfect crystal, for its lattice, in the DFT code (12 atoms): 10 s on 16 vCPUs (AMD EPYC).", "PBEsol single point, with a search for lower electronic states, in the DFT code, 6 runs (239 to 323 atoms): 16 to 36 s each on one H100.", "r²SCAN single point, with a search for lower electronic states, in the DFT code (324 atoms): 44 s on one H200.", "HSE06 single point, with a search for lower electronic states, in the DFT code, 2 runs (240 to 324 atoms): 86 to 144 s each on one H200.", "DD-PBE0 single point, with a search for lower electronic states, in the DFT code, 2 runs (240 to 324 atoms): 99 to 169 s each on one H200.", "PBEsol single point, with a search for lower electronic states, in the DFT code, 2 runs (240 to 324 atoms): 21 to 27 s each on one H200.", "r²SCAN band edges of the perfect crystal (12 atoms): 5 s on 16 vCPUs (AMD EPYC).", "HSE06 band edges of the perfect crystal (12 atoms): 14 s on 16 vCPUs (AMD EPYC).", "DD-PBE0 band edges of the perfect crystal (12 atoms): 16 s on 16 vCPUs (AMD EPYC).", "PBEsol band edges of the perfect crystal (12 atoms): 4 s on 16 vCPUs (AMD EPYC).", "r²SCAN relaxations of forms, paths and saddles in the DFT code, 41 runs (239 atoms): 140 to 3,315 s each on 16 vCPUs (AMD EPYC 9755, Intel Xeon 6975P-C, Intel Xeon Platinum 8175M, Intel Xeon Platinum 8259CL, Intel Xeon Platinum 8488C)."]}